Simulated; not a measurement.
{"material": "amorphous Y₂O₃", "defect": "Ge in place of Y", "method": "These results are calculated by density functional theory, in the hybrid HSE06 unless a key names another functional. The film is modelled by 6 periodic cells, with no surface, which were chosen from 12 for a low energy and a wide gap. First the learned potential PET-MAD-S 1.6 quenched them from the melt at about 600 K/ps, with springs to keep hot anions from pairing. r²SCAN then aged each by keeping whichever of over 100 local disturbances lowered it, and r²SCAN+rVV10 relaxed it to zero stress. Plain r²SCAN then relaxed its atoms once more. Each site is a random Y atom of a cell. The film only relaxes about the defect, and isn't melted or annealed with it, so an impurity that was there during growth may be bonded otherwise. Our plane-wave PAW DFT code relaxed each charge at fixed volume and spin, first in r²SCAN (500 eV) from distorted starts and from the neighbouring charges' structures, and then in HSE06 (450 eV) from the best of those, at the k-point (¼, ¼, ¼), with Γ too for the band edges. Spin–orbit coupling and zero-point motion are left out. Charged cells have Kumagai and Oba's correction, and vertical levels that of Gake et al., both in our own code, with the film's dielectric constants from perturbation theory in r²SCAN, at Γ in one to three of its cells.", "known_error": "In our tests, mostly on vacancies, H and main-group guests in oxides and nitrides, a site's thermodynamic level in HSE06 moved by 0.05 eV in VASP at the same structures (root mean square), by 0.2 in a cell four times as large, and by 0.2 with 60% more starts, which moved a mean of six sites by 0.1. Most hardly moved, and a few by 1 eV or more. Those starts moved HSE06's vertical levels by 0.4 eV, and formation energies in both HSE06 and r²SCAN by 0.2, apart from two sites in Si₃N₄. Where we compared them, HSE06's gaps of such cells lay from about 1.5 eV under measured ones (SiO₂ and AlN) to about 1 over (Nb₂O₅), so whether a level near an edge is in a real film's gap isn't settled.", "check_against_measurements": "In HSE06, eleven vertical levels in amorphous oxides were 0.9 eV from measured absorption, photoemission and detrapping energies (root mean square), which misses our bar of 0.6, though an absorption also has the attraction that these leave out. The error in a change was 1.2 eV, against 2.1 for predicting none. HSE06's thermodynamic levels in two silicate glasses failed against redox potentials in melts: under 80% of pairs were in order, and changes were worse than predicting none. A melt compensates each charge and these cells don't, and the errors follow the defect's charge, by about 1 eV for each unit.", "definitions": "A level is the Fermi level at which two relaxed charges are equal in energy, whatever barrier lies between them. A vertical level keeps the atoms of its first charge, and has no attraction between electron and hole. Each method's edges are its own highest filled and lowest empty levels of the same cell with nothing added. They can be tail states, and they and the film's own traps can lie on the miscoordinated atoms that a fast quench leaves. U is the level at which a charge gains an electron less that at which it loses one. It is given only at sites where every carrier is on or beside the defect, and the spin on the Ge changes in both steps with no bond between anions made or broken, so its mean needn't be the difference of the mean levels. A carrier counts as spread if under about half of it lies in a sphere of 15 atoms' volume. So small a cell can't hold a shallow, hydrogen-like state. A state with no unpaired electron is spin-restricted. Each method has its own state of each charge, which is the lowest that it found, except that one with a spread carrier has to be 0.7 eV lower to count, and one with a carrier trapped elsewhere 0.5 eV. Charges that weren't tried can be lower, as the film itself can trap further carriers. A bond is any contact within 0.45 Å of the covalent radii's sum that no third atom bridges at over 80°. Formation energies have the Fermi level at the method's own valence edge, and exchange atoms with Ge and hcp Y. They leave out what the glass itself gained, where undoing the defect shows a gain. If the Ge held all the change, its formal valence would be the charge plus 3. An atom's spin or share is that in its Voronoi cell.", "charges_tried": ["+1", "0", "−1"], "site": "5 of 6", "place_angstrom": [0.1, 7.53, 6.05], "bonds_of_the_Y_that_was_there_in_r2scan": "O at 2.15, O at 2.16, O at 2.24, O at 2.27, O at 2.40 Å", "the_host_cells_atoms_by_number_of_bonds_in_r2scan": {"O": {"3": 5, "4": 52, "5": 5, "6": 1}, "Y": {"5": 7, "6": 26, "7": 9}}, "structure_before_relaxing_made_from_the_r2scan_host": {"lattice_angstrom": [[11.606, -0.071, -0.115], [-0.07, 11.748, 0.019], [-0.113, 0.019, 11.492]], "positions_angstrom": {"O1": [10.02, 11.46, 0.29], "O2": [5.83, 6.68, 4.53], "O3": [5.12, 6.99, 0.14], "O4": [5.86, 2.16, 5.34], "O5": [7.75, 8.79, 0.05], "O6": [5.95, 8.96, 6.65], "O7": [10.16, 11.5, 8.87], "O8": [7.33, 9.49, 8.81], "O9": [3.07, 3.75, 8.38], "O10": [5.1, 6.6, 9.06], "O11": [9.35, 2.87, 2.49], "O12": [8.07, 8.99, 4.51], "O13": [7.64, 5.45, 11.16], "O14": [9.3, 3.18, 8.11], "O15": [1.24, 4.76, 2.59], "O16": [7.51, 0.63, 9.1], "O17": [7.93, 6.79, 2.24], "O18": [1.16, 11.25, 11.47], "O19": [6.03, 9.17, 2.44], "O20": [0.23, 3.73, 6.17], "O21": [3.71, 4.1, 11.32], "O22": [0.75, 6.33, 7.71], "O23": [4.55, 1.02, 8.85], "O24": [3.56, 6.6, 2.32], "O25": [1.36, 7.39, 4.32], "O26": [1.28, 2.33, 0.4], "O27": [5.48, 4.69, 6.63], "O28": [10.47, 6.17, 4.54], "O29": [8.05, 6.95, 6.63], "O30": [3.5, 7.1, 6.79], "O31": [1.9, 6.81, 10.3], "O32": [2.93, 2.12, 5.91], "O33": [4.46, 9.83, 8.83], "O34": [0.55, 2.98, 9.22], "O35": [1.55, 0.53, 8.9], "O36": [5.76, 4.65, 2.21], "O37": [11.71, 2.28, 3.41], "O38": [7.71, 11.38, 6.36], "O39": [3.32, 11.13, 2.91], "O40": [9.93, 2.49, 11.21], "O41": [8.01, 4.54, 4.17], "O42": [1.34, 8.44, 1.75], "O43": [7.36, 2.76, 0.34], "O44": [10.38, 8.77, 10.64], "O45": [3.64, 4.59, 4.29], "O46": [10.52, 8.72, 7.36], "O47": [6.99, 11.58, 0.38], "O48": [9.33, 1.84, 5.33], "O49": [1.23, 9.65, 5.9], "O50": [4.47, 11.13, 6.07], "O51": [4.02, 9.57, 11.51], "O52": [10.23, 5.37, 1.35], "O53": [5.89, 11.7, 3.49], "O54": [3.1, 2.28, 2.96], "O55": [11.45, 0.51, 6.31], "O56": [3.75, 8.88, 4.64], "O57": [10.14, 8.36, 1.98], "O58": [1.7, 9.36, 8.74], "O59": [6.21, 3.4, 9.33], "O60": [-1.37, 5.92, 9.82], "O61": [0.49, 11.15, 2.89], "O62": [3.98, 0.79, 0.1], "O63": [8.89, 11.62, 3.09], "Y64": [11.05, 4.48, 8.16], "Y65": [1.29, 2.04, 7.31], "Y66": [5.9, 6.76, 6.98], "Y67": [10.87, 0.44, 4.15], "Y68": [3.0, 7.7, 0.5], "Y69": [3.5, 4.34, 1.99], "Y70": [5.75, 9.66, 4.62], "Y71": [9.14, 1.1, 7.5], "Y72": [5.92, 11.11, 7.82], "Y73": [2.93, 10.94, 10.0], "Y74": [8.73, 1.19, 1.16], "Y75": [2.66, 2.59, 10.25], "Y76": [5.09, 10.95, 1.5], "Y77": [8.31, 9.07, 6.86], "Y78": [11.31, 3.44, 1.38], "Y79": [1.81, 3.44, 4.46], "Y80": [5.71, 8.55, 10.22], "Y81": [5.97, 1.46, 10.52], "Y82": [1.9, 9.57, 3.72], "Y83": [8.55, 10.51, 10.28], "Y84": [10.03, 3.69, 4.56], "Y85": [9.22, 7.06, 0.11], "Y86": [4.16, 0.9, 4.5], "Y87": [3.44, 6.72, 4.57], "Y88": [11.41, 0.99, 10.36], "Y89": [11.44, 9.84, 0.88], "Y90": [5.53, 5.09, 10.64], "Y91": [0.03, 6.72, 2.7], "Y92": [8.31, 6.74, 4.47], "Y93": [8.25, 9.46, 2.32], "Y94": [2.88, 5.96, 8.52], "Y95": [5.84, 4.29, 4.56], "Y96": [0.21, 10.6, 7.73], "Y97": [4.86, 2.85, 7.46], "Y98": [8.44, 3.7, 10.05], "Y99": [5.78, 7.0, 2.2], "Y100": [7.98, 4.49, 1.81], "Y101": [2.11, 0.73, 1.7], "Y102": [7.55, 0.89, 4.58], "Y103": [3.33, 9.3, 6.91], "Y104": [0.04, 7.68, 9.42], "Ge105": [0.1, 7.53, 6.05]}}, "gap_in_hse06_ev": 5.01, "gap_in_r2scan_ev": 3.98, "levels": [{"charges": "+1/0", "above_valence_edge_in_hse06_ev": 3.93, "below_conduction_edge_in_hse06_ev": 1.08, "above_valence_edge_in_r2scan_ev": 3.02}, {"charges": "0/−1", "above_valence_edge_in_hse06_ev": 1.72, "below_conduction_edge_in_hse06_ev": 3.29, "above_valence_edge_in_r2scan_ev": 1.22}, {"charges": "+1/−1", "above_valence_edge_in_hse06_ev": 2.83, "below_conduction_edge_in_hse06_ev": 2.18, "above_valence_edge_in_r2scan_ev": 2.12}], "vertical_levels": [{"from_charge": "0", "to_charge": "+1", "above_valence_edge_in_hse06_ev": 1.15, "below_conduction_edge_in_hse06_ev": 3.86}, {"from_charge": "0", "to_charge": "−1", "above_valence_edge_in_hse06_ev": 4.11, "below_conduction_edge_in_hse06_ev": 0.9}, {"from_charge": "−1", "to_charge": "0", "above_valence_edge_in_hse06_ev": 0.57, "below_conduction_edge_in_hse06_ev": 4.44}], "u_by_charge_in_hse06_ev": {"0": -2.21}, "states_in_hse06": [{"charge": "+1", "unpaired_electrons": 0, "lowest_of_the_charges_tried_at_fermi_levels": "below 2.83 eV", "formation_energy_in_r2scan_ev": 3.37, "correction_included_in_hse06_ev": 0.02, "bonds_of_the_added_Ge": "O at 1.78, O at 1.78, O at 1.79, O at 1.80 Å", "unpaired_electrons_tried_in_either_method": [0], "starts": {"HSE06": 1, "r²SCAN": 9}, "largest_force_ev_per_angstrom": 0.023, "relaxed_positions_of_atoms_that_moved_over_0.15_angstrom": {"O15": [1.2, 4.84, 2.71], "O22": [0.6, 6.4, 7.42], "O25": [1.13, 7.59, 4.75], "O28": [10.48, 6.25, 4.8], "O46": [10.75, 8.57, 6.73], "O49": [1.63, 10.37, 5.86], "O50": [4.63, 11.13, 6.04], "O55": [11.32, 0.58, 6.35], "O60": [-1.24, 5.97, 9.77], "Y82": [1.9, 9.73, 3.81], "Y96": [0.29, 10.61, 7.59], "Ge105": [-0.07, 7.27, 6.02]}}, {"charge": "0", "unpaired_electrons": 1, "carriers": "on or beside the defect", "formation_energy_in_r2scan_ev": 6.39, "bonds_of_the_added_Ge": "O at 1.82, O at 1.84, O at 1.89 Å", "atoms_with_most_spin": [{"atom": "Ge105", "spin": 0.42}, {"atom": "O46", "spin": 0.21, "from_the_added_atom_angstrom": 2.5, "bonds": "Y at 2.21, Y at 2.28, Y at 2.34 Å"}, {"atom": "O28", "spin": 0.13, "from_the_added_atom_angstrom": 1.9, "bonds": "Ge at 1.89, Y at 2.32, Y at 2.42, Y at 2.48 Å"}, {"atom": "O25", "spin": 0.1, "from_the_added_atom_angstrom": 1.8, "bonds": "Ge at 1.84, Y at 2.31, Y at 2.34, Y at 2.47 Å"}], "other_minima": [{"uncorrected_energy_over_this_in_hse06_ev": 0.12, "unpaired_electrons": 1}], "unpaired_electrons_tried_in_either_method": [1], "starts": {"HSE06": 2, "r²SCAN": 16}, "largest_force_ev_per_angstrom": 0.022, "relaxed_positions_of_atoms_that_moved_over_0.15_angstrom": {"O22": [0.59, 6.42, 7.36], "O25": [1.2, 7.45, 4.61], "O31": [1.9, 6.9, 10.16], "O49": [1.55, 10.27, 5.85], "O55": [11.34, 0.62, 6.36], "O60": [-1.3, 6.03, 9.74], "Y104": [0.02, 7.78, 9.24], "Ge105": [-0.1, 7.26, 5.9]}}, {"charge": "−1", "unpaired_electrons": 0, "carriers": "on or beside the defect", "lowest_of_the_charges_tried_at_fermi_levels": "above 2.83 eV", "formation_energy_in_r2scan_ev": 7.61, "correction_included_in_hse06_ev": 0.13, "bonds_of_the_added_Ge": "O at 1.86, O at 1.92, O at 1.95, Y at 3.48 Å", "unpaired_electrons_tried_in_either_method": [0, 2], "starts": {"HSE06": 1, "r²SCAN": 30}, "largest_force_ev_per_angstrom": 0.025, "relaxed_positions_of_atoms_that_moved_over_0.15_angstrom": {"O1": [9.98, 11.28, 0.2], "O7": [10.02, 11.71, 8.89], "O8": [7.33, 9.72, 8.86], "O9": [3.56, 4.6, 8.96], "O10": [5.14, 7.04, 9.03], "O16": [6.92, 1.3, 8.1], "O20": [0.16, 3.44, 6.1], "O21": [4.2, 3.75, 11.56], "O22": [0.58, 6.25, 7.38], "O23": [4.05, 1.62, 9.26], "O25": [1.24, 7.4, 4.64], "O26": [1.32, 2.46, 0.33], "O27": [5.79, 4.66, 6.75], "O28": [10.58, 5.98, 4.64], "O30": [3.67, 7.2, 6.68], "O31": [1.76, 6.83, 10.45], "O32": [2.77, 2.02, 5.89], "O33": [4.4, 10.15, 8.86], "O34": [0.75, 2.82, 8.96], "O35": [1.38, 0.09, 8.76], "O36": [5.78, 4.65, 2.39], "O38": [7.79, 11.25, 6.2], "O39": [3.21, 11.22, 2.97], "O42": [1.38, 8.44, 1.95], "O43": [7.48, 2.82, 0.41], "O44": [10.57, 8.47, 10.89], "O46": [10.12, 8.97, 8.21], "O47": [6.69, 11.88, 0.45], "O49": [1.62, 10.34, 5.91], "O55": [11.14, 0.25, 6.24], "O57": [10.17, 8.34, 2.13], "O58": [1.63, 8.76, 8.35], "O59": [6.37, 3.56, 9.51], "O60": [-1.36, 5.64, 9.73], "O62": [3.91, 0.74, 0.37], "Y64": [11.12, 4.3, 7.97], "Y65": [1.16, 1.59, 7.15], "Y71": [9.05, 1.14, 7.38], "Y73": [2.99, 11.26, 10.14], "Y74": [8.72, 1.11, 1.02], "Y75": [2.65, 3.06, 10.15], "Y80": [5.72, 8.79, 10.28], "Y81": [5.6, 1.92, 11.01], "Y82": [1.87, 9.72, 3.86], "Y83": [9.11, 9.98, 10.03], "Y85": [9.18, 7.0, 0.33], "Y90": [5.39, 5.29, 10.4], "Y94": [2.8, 6.56, 8.51], "Y96": [0.19, 10.32, 7.62], "Y97": [5.37, 2.82, 7.73], "Y98": [8.54, 3.83, 10.07], "Y104": [-0.15, 7.48, 9.36], "Ge105": [-0.1, 7.3, 5.93]}}]}